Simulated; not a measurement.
{"material": "Tb on InP(001)", "family": "semiconductors under one contact", "design": {"semiconductor": "InP", "face": "(001)", "contact": "Tb"}, "name": "Tb on InP(001)", "semiconductor": "InP", "semiconductor_face": "(001)", "contact": "Tb", "contact_structure": "hcp", "contact_space_group": "P6_3/mmc", "spin": "none, so any magnetic order is left out", "terminating_element": null, "segregated_element": null, "method": "Periodic cells of alternating semiconductor and contact, each with two interfaces and its own orientation of the contact, which takes the strain. The learned potential PET-MAD chose each cell's endings and arrangement. Our DFT code then relaxed all but the semiconductor's middle in r²SCAN (PAW, 480 eV). A barrier joins r²SCAN's Fermi level to the bulk's HSE06 band edges through the electrostatic potential in that middle, with spin–orbit coupling in the valence edge. It and the interface energy are means of the cell's two interfaces. The interface energy is against the bulk semiconductor and the strained contact, whose strain energy is the learned potential's, at the chemical potentials given, which are in the middle of any range that is left free, and against the pure element for any added atoms. That with no reservoir has each cell at the potentials that favour it least, of those that the two crystals allow. A relaxation has settled once its forces are under 0.12 eV/Å and the next step promises under 0.03 eV, or once they are under 0.35 eV/Å and two steps have gained under 0.03 eV.", "check_against_measurements": {"summary": "The calculated electron barriers were compared with 84 published values, for cleanly laid metals and a few silicides on 16 semiconductors, and their difference between two semiconductors under one contact was 0.42 eV off (root mean square), or 0.38 eV without two partly finished cases. Diamond, SiC, GaN and ZnO were then set aside, as their barriers had been 0.6 to 1.2 eV off in separate checks of changing the contact, and on the other eleven it was 0.30 eV off, against 0.58 eV for predicting none, with barriers that were 0.16 eV too low on average, and nearly 0.4 eV on ZnS, ZnTe and CdTe. The difference between two contacts on one III–V crystal was worse than predicting none, and so was that between two nitrides or other such compounds on Si or Ge. On Ge, counting a later comparison, six of the seven contacts that were calculated under 0.35 eV measure 0.49 to 0.60. The ordered alloys, InAs, GaSb, AlSb, AlP, BP, BAs, BeTe, CdSe, the polar faces of CdS, compound contacts on any of these but Si and Ge, hole barriers, interface energies and the effect of changing the face are unchecked.", "properties": {"electron barrier": {"bar": "missed, with an error in a change of 0.42 eV, against a bar of 0.40 and 1.50 for predicting no change, once two partly finished cases are counted", "least_change_taken_as_resolved": "0.45 eV"}}, "failed": {"a barrier's change between two contacts on one III–V crystal": "an error in a change of 0.22 eV, against a bar of 0.40 and 0.17 for predicting no change", "a barrier's change between two nitrides or other such compounds on Si or Ge": "an error in a change of 0.36 eV, against a bar of 0.40 and 0.26 for predicting no change"}}, "known_limit": "Where our DFT code holds a lanthanide's 4f shell in the core, it uses pslibrary's PAW files with an added f projector. That projector was set by agreement with VASP, so a repeat in VASP isn't wholly independent.", "notes": ["the 4f electrons of Tb are held in the core, as for a trivalent atom", "every interface is clean and at 0 K; the search lets the outer 3 to 4 Å of each crystal mix, which for a reactive metal can take up most or all of the contact, as that may be only 11 Å thick", "the search is short and can miss the lowest arrangement, and the barriers have no image lowering or band bending", "the k-mesh is shifted to leave out the zone's centre, so states at a band's very edge aren't sampled; a negative barrier means that the Fermi level lies in the band, and its size is rough", "VASP supplied the band edges' small steps from the k-mesh to the true extrema, and the spin–orbit shift", "the learned potential was given Y in place of Tb"], "caution": "Some of these results are doubtful; see the notes after them.", "electron_barrier_eV": -0.03, "hole_barrier_eV": 1.36, "hse06_band_gap_eV": 1.34, "interface_energy_J_per_m2": -3.36, "interface_energy_with_no_reservoir_J_per_m2": -3.07, "values_are": "means over the cells", "cells_without_a_result": 0, "barrier_standard_error_eV": 0.24, "barrier_standard_error_is": "from the difference between a cell's two interfaces", "chemical_potentials_against_the_elements_eV": {"In": -0.38, "P": -0.38, "Tb": 0.0}, "cells": [{"contact_face": "(0001)", "contact_strains_percent": [-3.0, -6.7], "area_angstrom2": 52.3, "formula": "In24P29Tb31", "electron_barrier_eV": 0.11, "hole_barrier_eV": 1.22, "interface_energy_J_per_m2": -3.54, "rough_electron_barriers_at_the_semiconductors_upper_and_lower_faces_from_the_field_in_its_middle_eV": [0.58, -0.35], "k_mesh": [6, 4, 1], "largest_force_eV_per_angstrom": 0.094, "relaxation_settled": true, "thickest_mixed_layer_angstrom": 5.3, "contact_atoms": 31, "contact_atoms_over_3.6_angstrom_from_the_semiconductors": 10, "structure_from_the_learned_potential": {"lattice_angstrom": [[4.174, 4.174, 0.0], [-8.349, 4.174, 0.0], [-5.667, -0.13, 42.902]], "species": ["Tb", "Tb", "Tb", "Tb", "Tb", "P", "P", "P", "Tb", "Tb", "Tb", "P", "In", "Tb", "Tb", "In", "In", "Tb", "P", "P", "P", "In", "In", "In", "P", "P", "P", "In", "In", "In", "P", "P", "P", "In", "In", "In", "P", "P", "P", "In", "In", "In", "P", "P", "P", "In", "In", "In", "P", "P", "P", "In", "In", "In", "P", "P", "In", "In", "P", "Tb", "Tb", "P", "In", "Tb", "Tb", "Tb", "P", "P", "P", "Tb", "Tb", "Tb", "Tb", "Tb", "Tb", "Tb", "Tb", "Tb", "Tb", "Tb", "Tb", "Tb", "Tb", "Tb"], "cartesian_positions_angstrom": [[0.303, 2.702, -17.115], [-5.584, 4.106, -17.096], [3.519, 3.501, -17.016], [-2.481, 5.141, -16.844], [-3.02, 1.726, -16.732], [-2.917, 7.361, -14.921], [1.494, 3.763, -14.686], [-3.315, 3.545, -14.599], [-5.106, 5.649, -14.185], [-0.355, 1.275, -14.08], [-1.005, 5.552, -13.764], [-0.864, 2.902, -12.004], [-3.593, 7.17, -12.012], [1.594, 4.194, -11.751], [-3.257, 3.822, -11.502], [-6.107, 5.288, -11.304], [-1.258, 6.105, -10.414], [-0.226, 2.018, -9.505], [2.029, 4.095, -9.002], [-6.242, 4.083, -8.953], [-2.047, 4.102, -8.891], [-4.165, 4.219, -7.464], [4.119, 3.932, -7.394], [0.054, 4.353, -7.324], [-4.17, 6.179, -5.856], [-0.005, 2.056, -6.03], [-4.173, 2.193, -5.886], [-2.087, 2.087, -4.428], [-2.087, 6.262, -4.428], [-6.262, 6.262, -4.428], [-2.087, 4.174, -2.952], [-6.262, 4.174, -2.952], [2.087, 4.174, -2.952], [4.174, 4.174, -1.476], [0.0, 4.174, -1.476], [-4.174, 4.174, -1.476], [0.0, 2.087, 0.0], [-4.174, 2.087, 0.0], [-4.174, 6.262, 0.0], [-2.087, 6.262, 1.476], [2.087, 2.087, 1.476], [-2.087, 2.087, 1.476], [-6.262, 4.174, 2.952], [2.087, 4.174, 2.952], [-2.087, 4.174, 2.952], [0.0, 4.174, 4.428], [-4.174, 4.174, 4.428], [0.0, 0.0, 4.428], [-4.184, 2.123, 5.9], [-4.192, 6.242, 5.923], [0.056, 2.062, 5.894], [2.123, 2.077, 7.485], [-2.065, 2.138, 7.342], [-2.117, 6.342, 7.384], [1.725, 4.236, 8.744], [-6.435, 4.147, 8.968], [-0.878, 4.217, 9.033], [-4.904, 2.788, 10.618], [-0.776, 2.742, 11.281], [1.411, 4.738, 11.4], [-7.25, 4.945, 11.484], [-5.091, 6.953, 11.544], [-3.123, 5.219, 11.792], [-5.092, 2.903, 13.926], [-0.955, 2.954, 13.927], [-5.166, 7.077, 14.152], [1.12, 5.006, 14.376], [-7.283, 4.957, 14.517], [-2.909, 5.112, 14.726], [-0.715, 4.832, 16.832], [-3.103, 7.191, 16.896], [-1.547, 1.248, 16.922], [1.654, 2.158, 17.049], [-3.958, 3.942, 17.098], [-5.978, 4.473, 19.948], [-2.591, 5.331, 19.931], [-0.138, 2.808, 19.895], [3.246, 3.612, 19.908], [-3.426, 1.935, 19.899], [-3.231, 7.242, 22.98], [-4.006, 3.913, 22.89], [-1.518, 1.394, 22.903], [1.828, 2.181, 22.943], [-0.651, 4.729, 22.885]]}, "structure_relaxed_in_r2scan": {"lattice_angstrom": [[4.174, 4.174, 0.0], [-8.349, 4.174, 0.0], [-5.659, -0.115, 42.796]], "species": ["Tb", "Tb", "Tb", "Tb", "Tb", "P", "P", "P", "Tb", "Tb", "Tb", "P", "In", "Tb", "Tb", "In", "In", "Tb", "P", "P", "P", "In", "In", "In", "P", "P", "P", "In", "In", "In", "P", "P", "P", "In", "In", "In", "P", "P", "P", "In", "In", "In", "P", "P", "P", "In", "In", "In", "P", "P", "P", "In", "In", "In", "P", "P", "In", "In", "P", "Tb", "Tb", "P", "In", "Tb", "Tb", "Tb", "P", "P", "P", "Tb", "Tb", "Tb", "Tb", "Tb", "Tb", "Tb", "Tb", "Tb", "Tb", "Tb", "Tb", "Tb", "Tb", "Tb"], "cartesian_positions_angstrom": [[0.245, 2.701, -17.085], [-5.612, 4.118, -17.08], [3.522, 3.479, -16.981], [-2.465, 5.1, -16.877], [-3.027, 1.721, -16.75], [-2.901, 7.353, -14.843], [1.515, 3.717, -14.703], [-3.298, 3.529, -14.574], [-5.103, 5.605, -14.119], [-0.358, 1.26, -14.072], [-1.034, 5.483, -13.783], [-0.872, 2.952, -12.019], [-3.568, 7.189, -12.077], [1.629, 4.16, -11.776], [-3.276, 3.84, -11.45], [-6.128, 5.312, -11.268], [-1.282, 6.13, -10.419], [-0.207, 1.997, -9.533], [2.038, 4.128, -9.019], [-6.234, 4.088, -8.963], [-2.047, 4.118, -8.89], [-4.174, 4.228, -7.464], [4.128, 3.94, -7.394], [0.061, 4.347, -7.328], [-4.17, 6.185, -5.849], [-0.004, 2.063, -6.02], [-4.175, 2.197, -5.883], [-2.087, 2.087, -4.428], [-2.087, 6.262, -4.428], [-6.262, 6.262, -4.428], [-2.087, 4.174, -2.952], [-6.262, 4.174, -2.952], [2.087, 4.174, -2.952], [4.174, 4.174, -1.476], [0.0, 4.174, -1.476], [-4.174, 4.174, -1.476], [0.0, 2.087, 0.0], [-4.174, 2.087, 0.0], [-4.174, 6.262, 0.0], [-2.087, 6.262, 1.476], [2.087, 2.087, 1.476], [-2.087, 2.087, 1.476], [-6.262, 4.174, 2.952], [2.087, 4.174, 2.952], [-2.087, 4.174, 2.952], [0.0, 4.174, 4.428], [-4.174, 4.174, 4.428], [0.0, 0.0, 4.428], [-4.179, 2.122, 5.897], [-4.174, 6.242, 5.916], [0.063, 2.06, 5.877], [2.13, 2.086, 7.469], [-2.048, 2.128, 7.339], [-2.102, 6.408, 7.384], [1.724, 4.229, 8.721], [-6.478, 4.176, 8.969], [-0.874, 4.206, 9.038], [-5.012, 2.732, 10.588], [-0.727, 2.76, 11.286], [1.445, 4.798, 11.394], [-7.221, 4.969, 11.535], [-5.1, 6.973, 11.536], [-3.199, 5.198, 11.889], [-5.073, 2.905, 13.94], [-0.965, 2.98, 13.951], [-5.184, 7.064, 14.176], [1.119, 5.04, 14.324], [-7.29, 4.971, 14.512], [-2.891, 5.155, 14.757], [-0.706, 4.814, 16.847], [-3.11, 7.203, 16.941], [-1.561, 1.265, 16.954], [1.684, 2.142, 17.107], [-3.966, 3.946, 17.086], [-5.959, 4.48, 19.964], [-2.595, 5.332, 19.918], [-0.139, 2.802, 19.927], [3.242, 3.622, 19.931], [-3.428, 1.947, 19.919], [-3.233, 7.228, 22.909], [-3.998, 3.917, 22.827], [-1.522, 1.374, 22.857], [1.812, 2.152, 22.918], [-0.646, 4.736, 22.825]]}}, {"contact_face": "(10-10)", "contact_strains_percent": [2.2, -0.5], "area_angstrom2": 104.6, "formula": "In48P58Tb42", "electron_barrier_eV": -0.17, "hole_barrier_eV": 1.5, "interface_energy_J_per_m2": -3.19, "rough_electron_barriers_at_the_semiconductors_upper_and_lower_faces_from_the_field_in_its_middle_eV": [-0.22, -0.12], "k_mesh": [4, 2, 1], "largest_force_eV_per_angstrom": 0.107, "relaxation_settled": true, "thickest_mixed_layer_angstrom": 7.1, "contact_atoms": 42, "contact_atoms_over_3.6_angstrom_from_the_semiconductors": 4, "structure_from_the_learned_potential": {"lattice_angstrom": [[4.174, 8.349, 0.0], [-8.349, 8.349, 0.0], [2.267, 4.653, 37.49]], "species": ["Tb", "Tb", "P", "P", "Tb", "Tb", "Tb", "P", "Tb", "P", "P", "Tb", "Tb", "In", "P", "Tb", "P", "P", "Tb", "In", "Tb", "In", "In", "In", "Tb", "Tb", "In", "P", "P", "P", "P", "P", "P", "In", "In", "In", "In", "In", "In", "P", "P", "P", "P", "P", "P", "In", "In", "In", "In", "In", "In", "P", "P", "P", "P", "P", "P", "In", "In", "In", "In", "In", "In", "P", "P", "P", "P", "P", "P", "In", "In", "In", "In", "In", "In", "P", "P", "P", "P", "P", "P", "In", "In", "In", "In", "In", "In", "P", "P", "P", "P", "P", "P", "In", "In", "In", "In", "In", "In", "P", "P", "P", "P", "P", "P", "In", "In", "In", "In", "In", "Tb", "Tb", "Tb", "Tb", "In", "P", "P", "P", "P", "Tb", "P", "Tb", "Tb", "Tb", "Tb", "P", "P", "Tb", "Tb", "Tb", "Tb", "Tb", "P", "Tb", "Tb", "Tb", "Tb", "Tb", "Tb", "Tb", "Tb", "Tb", "Tb", "Tb", "Tb", "Tb", "Tb", "Tb"], "cartesian_positions_angstrom": [[-0.576, 3.974, -16.788], [-5.637, 13.663, -16.791], [1.411, 10.603, -16.859], [1.134, 4.53, -14.621], [-2.386, 14.979, -14.907], [-0.024, 10.867, -14.474], [-3.016, 8.628, -14.535], [-4.072, 5.655, -14.175], [-0.142, 2.624, -13.003], [-0.259, 8.073, -13.983], [4.315, 8.881, -14.592], [-4.666, 12.235, -13.334], [2.391, 7.175, -13.644], [-5.717, 9.207, -12.926], [-2.339, 10.714, -12.645], [-1.452, 5.629, -13.34], [1.38, 11.248, -12.149], [-3.462, 14.509, -12.412], [-1.14, 12.971, -11.646], [1.406, 1.937, -10.398], [-0.409, 8.929, -11.39], [-3.775, 7.353, -11.76], [1.078, 5.499, -11.263], [-1.472, 2.128, -10.036], [-3.65, 10.378, -10.193], [-4.211, 14.611, -9.864], [-1.816, 6.02, -10.188], [-6.364, 8.198, -8.99], [-6.11, 12.488, -9.078], [2.094, 8.186, -9.04], [-2.244, 12.53, -9.054], [-2.047, 8.418, -9.017], [-2.062, 4.119, -8.581], [0.01, 0.12, -7.343], [0.174, 4.234, -7.35], [0.043, 8.373, -7.439], [-0.171, 12.493, -7.424], [-4.261, 8.232, -7.472], [-4.171, 12.472, -7.271], [0.017, 2.148, -5.878], [0.028, 6.321, -5.919], [-0.018, 10.431, -5.932], [-4.19, 6.227, -5.941], [-4.178, 10.336, -5.942], [-4.181, 14.633, -5.932], [-6.262, 6.262, -4.428], [-6.262, 10.436, -4.428], [2.087, 6.262, -4.428], [-2.087, 2.087, -4.428], [-2.087, 6.262, -4.428], [-2.087, 10.436, -4.428], [-6.262, 8.349, -2.952], [2.087, 4.174, -2.952], [2.087, 8.349, -2.952], [-2.087, 4.174, -2.952], [-2.087, 8.349, -2.952], [-2.087, 12.524, -2.952], [0.0, 12.524, -1.476], [-4.174, 8.349, -1.476], [-4.174, 12.524, -1.476], [0.0, 0.0, -1.476], [0.0, 4.174, -1.476], [0.0, 8.349, -1.476], [-4.174, 6.262, 0.0], [-4.174, 10.436, 0.0], [-4.174, 14.611, 0.0], [0.0, 2.087, 0.0], [0.0, 6.262, 0.0], [0.0, 10.436, 0.0], [-2.087, 2.087, 1.476], [-2.087, 6.262, 1.476], [-2.087, 10.436, 1.476], [-2.087, 14.611, 1.476], [-6.262, 10.436, 1.476], [2.087, 6.262, 1.476], [-2.087, 4.174, 2.952], [-2.087, 8.349, 2.952], [-2.087, 12.524, 2.952], [-6.262, 8.349, 2.952], [2.087, 4.174, 2.952], [2.087, 8.349, 2.952], [0.0, 0.0, 4.428], [0.0, 4.174, 4.428], [0.0, 8.349, 4.428], [-4.174, 4.174, 4.428], [-4.174, 8.349, 4.428], [-4.174, 12.524, 4.428], [-0.031, 2.084, 5.898], [-0.013, 6.274, 5.904], [0.044, 10.429, 5.955], [-4.152, 6.263, 5.935], [-4.164, 10.429, 5.907], [-4.202, 14.609, 5.931], [-2.095, 14.577, 7.355], [-6.283, 10.445, 7.305], [2.037, 6.295, 7.394], [-2.043, 2.086, 7.46], [-2.053, 6.33, 7.401], [-2.078, 10.424, 7.361], [2.016, 4.135, 8.801], [-1.973, 12.47, 8.89], [-2.24, 8.403, 8.991], [-6.486, 8.388, 8.899], [-1.978, 4.282, 9.031], [1.942, 8.334, 9.008], [-4.302, 15.639, 10.226], [-4.492, 7.486, 10.092], [-4.225, 12.716, 10.247], [0.16, 4.204, 10.614], [-4.09, 4.493, 10.643], [-1.77, 6.747, 11.121], [-2.01, 10.582, 11.138], [2.311, 10.075, 11.036], [-6.127, 10.297, 11.463], [1.246, 6.692, 11.986], [0.126, 9.078, 12.427], [-3.749, 8.862, 12.348], [-8.129, 8.592, 12.527], [-2.7, 5.714, 13.573], [-5.227, 6.847, 13.616], [-2.174, 12.497, 13.365], [0.32, 11.518, 13.822], [-4.4, 13.989, 13.068], [-0.229, 4.642, 13.892], [-1.541, 8.07, 14.356], [-6.108, 11.877, 13.775], [-1.569, 2.65, 15.48], [2.06, 8.284, 14.624], [-3.932, 10.544, 14.518], [-7.391, 9.741, 14.965], [-2.83, 5.342, 16.322], [-2.172, 12.926, 16.154], [-3.688, 15.304, 15.58], [-5.745, 13.27, 16.225], [0.867, 10.564, 17.729], [-1.274, 16.202, 17.209], [-0.05, 3.249, 17.81], [-2.251, 9.455, 17.288], [-1.601, 13.149, 19.416], [3.812, 7.599, 18.216], [-2.85, 6.664, 19.296], [-4.698, 11.038, 18.715], [0.135, 7.017, 17.719], [-3.888, 14.956, 21.618], [2.306, 12.287, 20.827], [-5.012, 8.066, 20.852], [1.641, 5.103, 20.256], [-1.531, 9.728, 20.593]]}, "structure_relaxed_in_r2scan": {"lattice_angstrom": [[4.174, 8.349, 0.0], [-8.349, 8.349, 0.0], [2.4, 4.573, 37.403]], "species": ["Tb", "Tb", "P", "P", "Tb", "Tb", "Tb", "P", "Tb", "P", "P", "Tb", "Tb", "In", "P", "Tb", "P", "P", "Tb", "In", "Tb", "In", "In", "In", "Tb", "Tb", "In", "P", "P", "P", "P", "P", "P", "In", "In", "In", "In", "In", "In", "P", "P", "P", "P", "P", "P", "In", "In", "In", "In", "In", "In", "P", "P", "P", "P", "P", "P", "In", "In", "In", "In", "In", "In", "P", "P", "P", "P", "P", "P", "In", "In", "In", "In", "In", "In", "P", "P", "P", "P", "P", "P", "In", "In", "In", "In", "In", "In", "P", "P", "P", "P", "P", "P", "In", "In", "In", "In", "In", "In", "P", "P", "P", "P", "P", "P", "In", "In", "In", "In", "In", "Tb", "Tb", "Tb", "Tb", "In", "P", "P", "P", "P", "Tb", "P", "Tb", "Tb", "Tb", "Tb", "P", "P", "Tb", "Tb", "Tb", "Tb", "Tb", "P", "Tb", "Tb", "Tb", "Tb", "Tb", "Tb", "Tb", "Tb", "Tb", "Tb", "Tb", "Tb", "Tb", "Tb", "Tb"], "cartesian_positions_angstrom": [[-0.697, 3.763, -16.502], [-5.706, 13.543, -16.86], [1.222, 10.547, -16.985], [1.187, 4.436, -14.544], [-2.396, 15.169, -14.819], [0.162, 10.907, -14.489], [-3.036, 8.662, -14.477], [-4.106, 5.724, -14.086], [-0.175, 2.549, -12.918], [-0.26, 8.101, -14.132], [4.027, 9.03, -14.796], [-4.733, 12.235, -13.184], [2.313, 7.093, -13.767], [-5.677, 9.24, -12.778], [-2.283, 10.769, -12.745], [-1.438, 5.612, -13.391], [1.359, 11.255, -12.034], [-3.452, 14.591, -12.402], [-1.121, 12.972, -11.677], [1.41, 1.963, -10.304], [-0.354, 8.918, -11.498], [-3.694, 7.339, -11.746], [1.089, 5.466, -11.292], [-1.491, 2.127, -9.959], [-3.571, 10.348, -10.266], [-4.241, 14.579, -9.859], [-1.754, 5.97, -10.233], [-6.372, 8.172, -8.961], [-6.151, 12.505, -9.014], [2.113, 8.184, -8.969], [-2.227, 12.526, -9.056], [-2.022, 8.388, -9.037], [-2.027, 4.144, -8.537], [0.008, 0.1, -7.316], [0.189, 4.252, -7.307], [0.04, 8.393, -7.446], [-0.162, 12.506, -7.435], [-4.234, 8.228, -7.504], [-4.156, 12.453, -7.282], [0.017, 2.146, -5.854], [0.02, 6.347, -5.888], [-0.017, 10.443, -5.916], [-4.188, 6.235, -5.927], [-4.174, 10.324, -5.932], [-4.18, 14.614, -5.904], [-6.262, 6.262, -4.428], [-6.262, 10.436, -4.428], [2.087, 6.262, -4.428], [-2.087, 2.087, -4.428], [-2.087, 6.262, -4.428], [-2.087, 10.436, -4.428], [-6.262, 8.349, -2.952], [2.087, 4.174, -2.952], [2.087, 8.349, -2.952], [-2.087, 4.174, -2.952], [-2.087, 8.349, -2.952], [-2.087, 12.524, -2.952], [0.0, 12.524, -1.476], [-4.174, 8.349, -1.476], [-4.174, 12.524, -1.476], [0.0, 0.0, -1.476], [0.0, 4.174, -1.476], [0.0, 8.349, -1.476], [-4.174, 6.262, 0.0], [-4.174, 10.436, 0.0], [-4.174, 14.611, 0.0], [0.0, 2.087, 0.0], [0.0, 6.262, 0.0], [0.0, 10.436, 0.0], [-2.087, 2.087, 1.476], [-2.087, 6.262, 1.476], [-2.087, 10.436, 1.476], [-2.087, 14.611, 1.476], [-6.262, 10.436, 1.476], [2.087, 6.262, 1.476], [-2.087, 4.174, 2.952], [-2.087, 8.349, 2.952], [-2.087, 12.524, 2.952], [-6.262, 8.349, 2.952], [2.087, 4.174, 2.952], [2.087, 8.349, 2.952], [0.0, 0.0, 4.428], [0.0, 4.174, 4.428], [0.0, 8.349, 4.428], [-4.174, 4.174, 4.428], [-4.174, 8.349, 4.428], [-4.174, 12.524, 4.428], [-0.022, 2.088, 5.884], [-0.027, 6.271, 5.889], [0.034, 10.429, 5.933], [-4.158, 6.265, 5.924], [-4.165, 10.43, 5.902], [-4.219, 14.609, 5.923], [-2.102, 14.573, 7.35], [-6.28, 10.445, 7.322], [2.014, 6.278, 7.406], [-2.044, 2.073, 7.448], [-2.059, 6.284, 7.423], [-2.077, 10.405, 7.376], [1.98, 4.132, 8.818], [-1.983, 12.479, 8.87], [-2.16, 8.371, 8.989], [-6.47, 8.373, 8.877], [-2.031, 4.235, 9.016], [1.959, 8.33, 8.98], [-4.291, 15.633, 10.202], [-4.453, 7.535, 10.071], [-4.214, 12.702, 10.21], [0.071, 4.216, 10.593], [-4.138, 4.476, 10.692], [-1.846, 6.762, 11.244], [-2.085, 10.524, 11.136], [2.195, 10.045, 11.045], [-6.155, 10.315, 11.407], [1.181, 6.687, 11.984], [0.001, 9.026, 12.431], [-3.831, 8.838, 12.4], [-8.224, 8.617, 12.431], [-2.794, 5.616, 13.675], [-5.28, 6.814, 13.667], [-2.234, 12.468, 13.348], [0.212, 11.404, 13.895], [-4.446, 13.962, 13.058], [-0.254, 4.614, 13.861], [-1.578, 7.921, 14.451], [-6.114, 11.841, 13.752], [-1.572, 2.617, 15.391], [2.01, 8.215, 14.632], [-3.994, 10.467, 14.667], [-7.467, 9.668, 14.825], [-2.836, 5.138, 16.422], [-2.187, 12.966, 16.147], [-3.659, 15.263, 15.532], [-5.718, 13.211, 16.266], [1.106, 10.297, 17.705], [-1.376, 16.375, 17.207], [0.103, 3.062, 17.677], [-1.937, 9.801, 17.155], [-1.369, 13.23, 19.304], [3.744, 7.52, 18.154], [-2.855, 7.208, 18.992], [-4.466, 10.958, 18.756], [0.138, 6.95, 17.636], [-3.744, 14.8, 21.589], [2.232, 12.514, 20.497], [-4.86, 7.981, 21.14], [1.669, 4.982, 20.028], [-1.346, 9.924, 20.564]]}}], "notes_on_the_results": {"notes": ["in cells 1 and 2 the two interfaces together are rich in the semiconductor's anions, as the search could choose among a face's endings and add atoms; a real contact with fewer to draw on could have another barrier", "at electron barriers under 0.09 eV the Fermi level is inside r²SCAN's own conduction band, whose electrons may hold the barrier up", "in all of its cells the two crystals have mixed, so the interface isn't abrupt: the barrier there is that of the mixed layer found, and not of the contact's own crystal and face, and the interface energy includes the heat of that reaction, as far as this thin cell and short search let it go", "the search could add or remove atoms at the chemical potentials given, as if from a reservoir, and the interface energy includes what that gained; had the two crystals been their only source, with pure elements left over, the same cells would give −3.07 J/m², or less if those elements reacted in turn", "in cell 2 the thin contact has sheared, changed its structure or lost its order, as most atoms in its middle have left its crystal's sites, and the interface energy includes what that gained"]}, "run_times": ["structure search with the learned potential PET-MAD, 2 runs (84 to 148 atoms): 552 to 863 s each on 16 vCPUs (AMD EPYC).", "r²SCAN relaxation in our DFT code, 2 runs (84 to 148 atoms): 51 to 1,538 s each on 16 vCPUs (AMD EPYC, Intel Xeon).", "r²SCAN single point in our DFT code (84 atoms): 459 s on 16 vCPUs (AMD EPYC).", "r²SCAN single point in our DFT code (148 atoms): 262 s on 16 vCPUs (AMD EPYC)."]}